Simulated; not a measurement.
{"film": "amorphous In–Ga oxide (In:Ga = 3:1)", "defect": "one added H", "method": "Plane-wave PAW DFT in VASP 6.6.1, with the potentials In_d, Ga_d_GW, Zn, O and H, at 450 eV, in a periodic amorphous cell of about 72 metal atoms, made self-consistent at the one k-point (¼, ¼, ¼). Each run begins with a rough one in PBEsol, which in a charged cell gives a BRMIX warning, as it starts from neutral atoms. Every run is a single point at a structure that r²SCAN relaxed in our DFT code, in a cell that a learned potential had quenched. A defect's structure is a minimum from a search about one site. It needn't be the lowest there, nor its charge the stable one. The cell has one defect for about 100 O, and a uniform background cancels any charge. Its O are matched to the perfect film's by the least movement, which also names any vacant site, and a distance from the defect is from the nearest of that site and its H. r²SCAN and LAK are meta-GGAs, and HSE06 is a screened hybrid. A shift is a core electron's binding energy, as XPS sees it, less its element's mean in the perfect cell. An initial-state shift has no hole, and is that of the depth of r²SCAN's 1s level, for the metals too. A shift with the hole comes from the cost in total energy of taking an electron from one atom's O 1s, In 3d, Ga 2p or Zn 2p shell and out of the cell, while the valence electrons relax, without spin, and the atoms and the other core electrons are held. That cost less the 1s level's depth is set against its mean over eight O, or two atoms of that metal, drawn at random from the perfect cell, and the difference is added to the initial-state shift. A defect's cell is aligned with the perfect one on the levels of the half of the atoms that lie furthest from the defect. The atoms described are any hydroxyl's O, the nearest metal to any H on metal and, where electrons are trapped, the nearby metal or pair of metals whose spheres gain most s electrons in r²SCAN. Beside an H, those must also match the metals that hold the electrons in our DFT code. If that leaves no O or no metal, the most changed one is added, which is that within 4 Å whose 1s level the defect moves most, up or down. In, Ga and Zn count as bonded to O within 2.65, 2.35 and 2.5 Å, and to H within 2.45, 2.2 and 2.25, and H to O within 1.3.", "film's_making": "The film is modelled by 8 cubic, periodic and stoichiometric cells of 180 atoms, with no surface and no hydrogen of their own. A learned potential cooled each from a melt, at 10 K/ps from 1,900 to 700 K, at no pressure. r²SCAN relaxed the cells to zero pressure, though a cube keeps a shear stress of about 1 GPa, and aged them: it put a vacancy (neutral, and +2) or a proton at each O, or a hydride beside each metal atom, relaxed, undid that and relaxed again, and kept any form that was over 0.04 eV lower with no O–O or metal–metal bond. A wider search can still find lower ones. A sputtered or ALD film isn't made so, and its structure may differ.", "known_errors": "An initial-state shift can have the wrong sign beside a defect: in our first 450 or so defects, r²SCAN's hole added 0.4 to 1.0 eV at a hydroxyl, and took 0.3 to 1.0 eV from a metal with trapped electrons, 0.2 ± 0.1 from a hydride's metal and 0.1 ± 0.2 from an O beside a vacancy. Beside a charged defect that was alone, with no free carriers, the shifts would be roughly 0.2 eV higher for each positive charge and lower for each negative one, which can be 100% of them, and that isn't added. The few drawn atoms leave the zero of the shifts with a hole unsure by about 0.04 eV, or 8% of a shift of 0.5 eV. In five defects' cells, a cutoff of 600 eV or four k-points moved r²SCAN's shifts by at most 0.01 eV, or 2% of their mean size. Between gases, such shifts were within about 5% of those of PySCF with all electrons, though each metal had only two or three gases. No larger cell was tried, and no second code has repeated a film.", "lab_check": "Against hydroxyls' measured O 1s shifts in eight crystalline hydroxides and oxyhydroxides, r²SCAN's were 14% (0.16 eV) off on average, mostly too small, which passes our bar of 25%. LAK's and HSE06's were 12% off. In amorphous InGaZnO₄, ZnGa₂O₄ and ZnAl₂O₄, seven separations of O 1s from a metal's line, less the same in that metal's own oxide, were 92% (0.23 eV) off in r²SCAN, which misses that bar, though the sources themselves scatter by 0.1 to 0.3 eV. The shifts of metal–metal bonds in GaSe and InSe had the right sign and were 33% too small, but are too few for a test. No shift at a vacancy or a hydride was checked.", "series": "XPS shifts: added H atoms in amorphous In–Ga oxide (In:Ga = 3:1)", "cell": {"name": "cell 3, site 103", "atoms_with_no_defect": "In54 Ga18 O108", "side_Å": 13.35, "film's_density_g/cm³": 6.51}, "charge": "+1", "hydrogen_is": "a hydroxyl", "atoms_within_4_Å_of_the_defect_or_described_below,_by_their_numbers_in_this_cell,_xyz_in_Å": "H 180: 0.00 0.00 0.00; O 105: -0.99 0.05 0.08; O 175: 1.43 -0.89 0.03; Ga 66: -1.24 -0.93 1.70; In 14: -1.40 -1.74 -1.26; O 145: 0.28 -0.40 2.55; O 112: 1.68 1.78 -1.11; In 50: 2.63 0.78 0.55; O 103: -1.18 0.45 -2.57; O 72: -1.25 -2.51 0.71; In 27: -2.47 1.25 -1.05; In 10: 0.83 0.61 -2.87; O 114: 0.40 -1.85 -2.48; In 15: 1.51 -1.98 1.91; O 163: 1.64 2.23 1.73; O 81: -1.36 2.92 -0.72; In 38: 2.38 -1.73 -1.60; In 37: 0.62 3.35 -0.13; O 125: -3.36 -0.74 -1.02; O 95: -2.69 -0.31 2.52; O 120: -1.12 2.46 2.71; In 31: 0.52 1.39 3.65", "atoms": [{"line": "O 1s of atom 105", "is": "a hydroxyl's O", "neighbours_(and_how_many_O_each_metal_has)": "Ga at 1.91 Å (4 O), In at 2.22 Å (6 O), In at 2.27 Å (6 O); H at 0.994 Å", "from_the_defect_Å": 0.99, "in_the_perfect_film": "Ga at 1.88 Å (4 O), In at 2.16 Å (6 O), In at 2.25 Å (5 O), In at 2.25 Å (6 O)", "moved_from_there_Å": 0.15, "initial-state_shift_in_r²SCAN_eV": 0.59, "of_which_the_change_from_the_perfect_film_eV": 0.87, "shift_with_the_hole_eV": {"r²SCAN": 1.39, "LAK": 1.49, "HSE06": 1.38}}, {"line": "In 3d of atom 38", "is": "the most changed metal within 4 Å", "neighbours": "O at 2.07, 2.07, 2.12, 2.18 and 2.34 Å; nearest metal In at 3.08 Å", "from_the_defect_Å": 3.35, "in_the_perfect_film": "O at 2.05, 2.08, 2.11, 2.18 and 2.24 Å; nearest metal In at 3.08 Å", "moved_from_there_Å": 0.22, "initial-state_shift_in_r²SCAN_eV": 0.2, "of_which_the_change_from_the_perfect_film_eV": 0.25, "shift_with_the_hole_eV": {"r²SCAN": 0.15, "LAK": 0.14, "HSE06": 0.17}}], "other_atoms_within_4_Å": {"columns": "the atom (and its neighbours), its distance from the defect in Å, its initial-state shift in r²SCAN, and the change in that from the perfect film, in eV", "rows": ["O 175 (In3) 1.68 -0.18 0.18", "Ga 66 (4 O) 2.30 -0.19 -0.04", "In 14 (6 O) 2.56 0.03 0.08", "O 145 (In2Ga, was In3Ga) 2.60 -0.56 -0.64", "O 112 (In4) 2.69 0.43 -0.08", "In 50 (6 O, was 5 O) 2.79 0.14 0.15", "O 103 (In4) 2.86 -0.06 0.10", "O 72 (In2Ga) 2.90 -0.05 0.10", "In 27 (6 O) 2.96 -0.56 0.23", "In 10 (6 O) 3.05 0.26 0.12", "O 114 (In4) 3.12 -0.11 0.04", "In 15 (6 O) 3.14 -0.40 0.10", "O 163 (In4) 3.27 0.15 -0.01", "O 81 (In3) 3.30 -0.46 0.02", "In 37 (6 O) 3.41 0.20 0.00", "O 125 (In3Ga, was In2Ga) 3.59 -0.04 0.34", "O 95 (In2Ga) 3.70 -0.22 -0.04", "O 120 (In2Ga) 3.83 -0.29 -0.01", "In 31 (6 O) 3.94 -0.46 -0.24"]}, "initial-state_shifts_in_r²SCAN_of_the_cell's_107_O_other_than_a_hydroxyl's": {"mean_change_from_the_perfect_film_of_the_11_within_4_Å_eV": 0.0, "greatest_eV": {"here": 0.76, "at_the_same_sites_in_the_perfect_film": 0.73}, "number_over_+0.8_eV": {"here": 0, "at_the_same_sites_in_the_perfect_film": 0}}, "rough_addition_to_the_shifts_beside_the_defect_if_it_were_alone,_with_no_background_or_free_carriers,_as_a_point_charge_in_the_film's_calculated_static_permittivity_eV": 0.17, "mean_seconds_for_one_hole_on_16_vCPUs,_with_the_last_two_starting_from_r²SCAN's_orbitals": {"the start in PBEsol": 278, "r²SCAN": 423, "LAK": 538, "HSE06": 2498}, "run_times": ["r²SCAN ground state, with core levels and field gradients, in VASP, 2 runs (180 to 181 atoms): 660 to 1,628 s each on 16 vCPUs (Intel Xeon).", "single points with a core hole in r²SCAN, then LAK, then HSE06, in VASP, 2 runs (181 atoms): 2,477 to 5,002 s each on 16 vCPUs (AMD EPYC, Intel Xeon).", "LAK ground state, with core levels and field gradients, in VASP (181 atoms): 1,361 s on 16 vCPUs (AMD EPYC).", "HSE06 ground state, with core levels and field gradients, in VASP (181 atoms): 4,259 s on 16 vCPUs (AMD EPYC)."]}